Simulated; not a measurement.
{"material": "amorphous SiO₂/largely crystalline HfO₂ with an oxide layer of 50% Be and 50% Ti", "family": "dipole layers between amorphous silica and largely crystalline hafnia", "design": {"dopant": "Ti", "codopant": "Be", "share": 50}, "added_cations_1e14_per_cm2": {"Be": 3.63, "Ti": 3.63}, "method": "Learned potentials made this structure. NEP89 quenched the two films, and PET-MAD relaxed them, and then, with every mass set to 25 u, melted the middle of the stack at 5000 K, held it at 3200 K for 4.5 ps, cooled it to 1400 K in 9 ps and then to 100 K, and relaxed it. r²SCAN at 500 eV (PAW, Γ point, dipole correction) then relaxed it for up to 12 steps, towards 0.12 eV/Å. Atoms tagged 0 stayed where the potentials put them, and those tagged 2 moved as one body. The undoped stacks' and crystalline oxides' values were calculated beforehand in the DFT code, with the same PAW files. A threshold shift is the vacuum step of a blank, which is the same stack with a layer of HfO₂, less this stack's.", "check_against_measurements": "This method missed its check: for six elements, differences between mean shifts were 0.32 V off, where 0.25 was allowed and predicting no change gives 0.44. That supports a large change's direction, and not its size. The other quantities are unchecked. No measured shift was compared for Be. Measured with Ti alone, in other stacks: about +0.25 V for 1 nm of its oxide (Maeng et al., Applied Physics Letters 96, 082905, 2010).", "limits": "There is no silicon channel, gate metal or fixed charge, and the layer was put at the interface by hand. The potentials have no explicit long-range electrostatics. PET-MAD's energies favour large dipoles more than r²SCAN's do, so it probably exaggerates differences between layers. The slab's free faces can set its gap. The melt's height is fixed by an assumed volume for each oxide, which the added thickness mostly repeats.", "note": "This is one small glass. Its step scatters from glass to glass by 0.6 to 1.2 V, depending on the layer, so only the mean of many is a prediction. A state's shares are as the DFT code divides it among the atoms, and another division would give other shares.", "zero_of_the_shifts": "The blank only adds HfO₂ to HfO₂, which should shift nothing, yet its vacuum step lies 0.26 ± 0.05 V from that of the stack with no layer, for an unknown cause. So the zero of these shifts is unsure by about that much, and those from the blank were mostly more negative than the measured ones.", "threshold_shift_of_all_cells_V": {"mean": 0.081, "standard_error": 0.068, "cells": 128, "mean_from_the_stack_with_no_layer": 0.345}, "r2SCAN": {"vacuum_step_hafnia_less_silica_eV": -2.329, "slab_gap_eV": 3.334, "highest_filled_state_shares": {"Si": 0.04, "O": 0.94, "Hf": 0.0, "Be": 0.02, "Ti": 0.0}, "lowest_empty_state_shares": {"Si": 0.0, "O": 0.24, "Hf": 0.08, "Be": 0.0, "Ti": 0.67}, "threshold_shift_V": 0.396, "largest_force_left_eV_per_angstrom": 0.117, "dopants": {"Be": {"effective_coordination_number": 3.63, "oxygen_bond_angstrom": 1.602, "share_of_its_oxygens_on_Si": 0.47, "share_of_its_oxygens_on_Hf": 0.67}, "Ti": {"effective_coordination_number": 4.31, "oxygen_bond_angstrom": 1.852, "share_of_its_oxygens_on_Si": 0.28, "share_of_its_oxygens_on_Hf": 0.67}}, "Si_O_Si_bridges": 42, "oxygens_on_one_Si": 12, "O_O_bonds": 0}, "structure_from_the_learned_potentials": {"cell_angstrom": [10.5, 10.5, 28.0], "elements": "Si O O O O Si Si O O O Si O Si O O Si Si O Si Si O O O O O O O Si O O Si O O O O O O O Si O Si Si O O Si O Si O O O O Si O O O O Si O O O Si O O Si O O Si O O Si Si Si O Hf Hf O O O O O O O O Hf O Hf O O O O O Hf O Hf O Hf O O O O O Hf Hf O O Hf Hf O O O O O Hf Hf O O O O Hf Hf O O O O Hf Hf O O O O Hf Hf O O Hf Hf O Hf Hf O O O Hf O Be Ti Ti Ti O Be O O O O Be O Be O O O O Ti O O", "tags": "00000101101101110010101010110010110000110110010101101101111000011010010022122212111111222121212112212111221211122211112212211211122222211221221111111111111111111111", "positions_angstrom": [[2.89, 8.423, 5.628], [7.888, 6.806, 5.976], [8.286, 2.009, 6.954], [9.665, 8.575, 5.48], [4.387, 8.602, 5.052], [6.931, 0.374, 13.698], [6.776, 9.222, 8.509], [4.168, 3.527, 9.63], [10.046, 7.522, 17.31], [8.072, 8.752, 7.645], [10.376, 8.964, 14.098], [9.776, 3.607, 9.628], [1.938, 3.24, 6.695], [7.21, 10.44, 9.457], [4.037, 0.837, 16.607], [9.069, 5.062, 9.711], [1.843, 8.073, 8.169], [3.144, 2.26, 6.215], [10.39, 6.47, 12.272], [1.388, 6.0, 6.169], [5.983, 1.968, 10.403], [4.971, 0.527, 5.462], [1.092, 8.269, 14.916], [1.742, 9.541, 5.27], [7.631, 4.89, 10.449], [8.966, 5.626, 8.164], [9.892, 6.063, 10.768], [7.246, 4.701, 12.016], [0.643, 9.047, 7.627], [0.4, 2.81, 6.39], [0.067, 2.188, 9.878], [2.182, 4.626, 5.932], [4.066, 7.335, 11.073], [5.477, 0.989, 13.987], [7.006, 9.18, 5.217], [5.868, 2.868, 5.907], [1.496, 6.551, 7.701], [10.315, 5.756, 5.872], [2.566, 6.88, 10.69], [6.128, 8.033, 9.428], [8.16, 8.385, 6.051], [6.365, 0.444, 10.755], [7.235, 0.383, 12.104], [10.125, 0.452, 6.0], [8.85, 5.644, 6.54], [1.569, 2.758, 10.513], [0.329, 9.528, 6.09], [2.025, 8.069, 9.739], [4.987, 1.571, 7.966], [8.023, 1.381, 14.385], [2.473, 5.372, 10.129], [9.874, 1.693, 6.972], [10.064, 1.22, 11.011], [5.088, 9.91, 10.896], [2.157, 7.042, 5.192], [6.424, 7.945, 11.999], [5.379, 8.285, 10.85], [7.847, 3.311, 12.61], [0.395, 5.315, 13.325], [5.635, 9.435, 7.382], [4.702, 1.822, 6.373], [6.578, 3.609, 8.268], [3.113, 8.473, 7.245], [8.684, 2.787, 13.889], [0.164, 10.233, 13.225], [1.97, 3.516, 8.279], [2.58, 3.8, 9.728], [10.328, 1.296, 8.456], [8.047, 4.34, 6.076], [5.444, 2.705, 9.07], [7.188, 3.207, 6.798], [5.518, 9.542, 5.769], [3.51, 2.12, 21.12], [0.009, 0.65, 22.513], [1.831, 4.303, 17.481], [7.005, 2.12, 21.125], [5.254, 4.607, 22.89], [5.26, 7.048, 22.941], [6.476, 2.692, 16.889], [5.261, 9.857, 22.886], [10.402, 5.089, 17.499], [5.519, 3.006, 19.279], [7.33, 9.236, 17.03], [9.415, 9.389, 17.405], [8.069, 7.208, 15.266], [0.522, 1.055, 19.121], [0.006, 4.648, 20.933], [0.004, 7.371, 21.128], [0.014, 9.899, 20.929], [3.62, 3.293, 17.563], [1.762, 9.854, 22.884], [2.885, 7.802, 15.455], [3.506, 4.648, 20.934], [3.574, 6.957, 18.631], [0.007, 2.122, 21.127], [7.274, 5.304, 19.062], [1.662, 8.212, 19.312], [3.507, 7.369, 21.13], [8.755, 4.607, 22.889], [9.794, 7.782, 13.048], [7.012, 7.367, 21.122], [4.094, 1.491, 18.421], [5.256, 4.275, 16.907], [8.755, 6.378, 19.482], [1.761, 1.796, 22.936], [3.51, 0.65, 22.511], [1.519, 3.17, 13.819], [8.753, 7.052, 22.948], [3.055, 6.417, 14.051], [5.929, 0.485, 18.729], [8.391, 3.534, 19.26], [3.513, 9.894, 20.93], [7.008, 5.901, 22.517], [8.756, 3.237, 21.415], [4.807, 4.12, 15.009], [5.292, 5.736, 18.492], [5.322, 8.294, 19.252], [9.087, 0.946, 18.365], [7.006, 0.652, 22.516], [8.757, 8.487, 21.413], [7.363, 5.182, 17.042], [1.755, 4.604, 22.889], [8.761, 9.86, 22.881], [2.584, 1.573, 14.068], [7.282, 2.052, 18.509], [1.757, 8.485, 21.413], [3.227, 5.964, 16.836], [2.489, 0.429, 18.958], [1.981, 5.697, 19.029], [5.255, 1.8, 22.943], [5.256, 3.239, 21.415], [5.26, 8.485, 21.414], [1.751, 7.046, 22.942], [7.008, 9.897, 20.932], [0.002, 5.9, 22.518], [9.002, 5.596, 16.054], [1.434, 3.786, 15.627], [1.758, 3.238, 21.413], [3.504, 5.899, 22.52], [1.311, 2.85, 18.935], [8.755, 1.8, 22.942], [7.008, 4.645, 20.934], [0.157, 6.615, 18.972], [3.758, 9.315, 14.62], [10.278, 0.952, 12.46], [7.014, 7.319, 13.598], [4.492, 5.159, 13.61], [6.746, 9.322, 18.808], [1.553, 6.894, 11.977], [2.102, 9.428, 18.256], [2.81, 4.384, 12.862], [0.73, 10.124, 17.672], [5.565, 6.605, 14.281], [3.152, 8.524, 17.396], [7.808, 8.8, 15.496], [8.85, 3.929, 15.02], [1.981, 5.759, 13.146], [9.343, 9.39, 15.35], [7.041, 9.325, 14.237], [5.646, 4.771, 12.23], [10.193, 2.345, 13.37], [3.92, 0.589, 14.815], [7.981, 5.877, 12.879], [8.558, 8.91, 19.259]]}, "structure_after_r2SCAN": {"cell_angstrom": [10.5, 10.5, 28.0], "elements": "Si O O O O Si Si O O O Si O Si O O Si Si O Si Si O O O O O O O Si O O Si O O O O O O O Si O Si Si O O Si O Si O O O O Si O O O O Si O O O Si O O Si O O Si O O Si Si Si O Hf Hf O O O O O O O O Hf O Hf O O O O O Hf O Hf O Hf O O O O O Hf Hf O O Hf Hf O O O O O Hf Hf O O O O Hf Hf O O O O Hf Hf O O O O Hf Hf O O Hf Hf O Hf Hf O O O Hf O Be Ti Ti Ti O Be O O O O Be O Be O O O O Ti O O", "tags": "00000101101101110010101010110010110000110110010101101101111000011010010022122212111111222121212112212111221211122211112212211211122222211221221111111111111111111111", "positions_angstrom": [[2.89, 8.423, 5.628], [7.888, 6.806, 5.976], [8.286, 2.009, 6.954], [9.665, 8.575, 5.48], [4.387, 8.602, 5.052], [7.074, 0.303, 13.666], [6.776, 9.222, 8.509], [4.187, 3.5, 9.634], [10.249, 7.472, 17.255], [8.072, 8.752, 7.645], [10.556, 8.895, 14.04], [9.821, 3.591, 9.61], [1.938, 3.24, 6.695], [7.216, 10.445, 9.441], [4.17, 0.757, 16.536], [9.125, 5.045, 9.693], [1.843, 8.073, 8.169], [3.144, 2.26, 6.215], [10.499, 6.411, 12.248], [1.388, 6.0, 6.169], [6.005, 1.952, 10.416], [4.971, 0.527, 5.462], [1.288, 8.214, 14.858], [1.742, 9.541, 5.27], [7.705, 4.856, 10.459], [8.966, 5.626, 8.164], [9.97, 6.023, 10.756], [7.358, 4.632, 12.022], [0.643, 9.047, 7.627], [0.4, 2.81, 6.39], [0.096, 2.168, 9.871], [2.182, 4.626, 5.932], [4.117, 7.314, 11.062], [5.628, 0.938, 13.96], [7.006, 9.18, 5.217], [5.868, 2.868, 5.907], [1.496, 6.551, 7.701], [10.315, 5.756, 5.872], [2.627, 6.864, 10.659], [6.16, 8.032, 9.442], [8.16, 8.385, 6.051], [6.415, 0.433, 10.764], [7.35, 0.339, 12.07], [10.125, 0.452, 6.0], [8.85, 5.644, 6.54], [1.601, 2.743, 10.515], [0.329, 9.528, 6.09], [2.053, 8.059, 9.738], [4.987, 1.571, 7.966], [8.171, 1.297, 14.362], [2.522, 5.366, 10.086], [9.874, 1.693, 6.972], [10.112, 1.186, 11.001], [5.16, 9.882, 10.97], [2.157, 7.042, 5.192], [6.46, 7.841, 12.021], [5.435, 8.258, 10.874], [7.981, 3.245, 12.594], [0.494, 5.25, 13.305], [5.635, 9.435, 7.382], [4.702, 1.822, 6.373], [6.578, 3.609, 8.268], [3.113, 8.473, 7.245], [8.832, 2.704, 13.86], [0.353, 10.157, 13.156], [1.97, 3.516, 8.279], [2.604, 3.784, 9.718], [10.328, 1.296, 8.456], [8.047, 4.34, 6.076], [5.464, 2.687, 9.074], [7.188, 3.207, 6.798], [5.518, 9.542, 5.769], [3.722, 2.047, 21.056], [0.221, 0.577, 22.449], [2.038, 4.219, 17.41], [7.217, 2.046, 21.061], [5.467, 4.534, 22.826], [5.472, 6.975, 22.877], [6.599, 2.692, 16.871], [5.473, 9.784, 22.822], [10.615, 5.042, 17.396], [5.698, 2.867, 19.272], [7.517, 9.146, 16.959], [9.613, 9.332, 17.33], [8.228, 7.146, 15.219], [0.702, 0.984, 19.047], [0.218, 4.575, 20.869], [0.216, 7.298, 21.064], [0.227, 9.826, 20.865], [3.84, 3.243, 17.531], [1.974, 9.781, 22.82], [3.091, 7.738, 15.38], [3.719, 4.575, 20.87], [3.792, 6.88, 18.567], [0.22, 2.049, 21.063], [7.487, 5.242, 18.994], [1.862, 8.153, 19.255], [3.72, 7.296, 21.066], [8.968, 4.534, 22.825], [9.922, 7.722, 13.029], [7.224, 7.294, 21.058], [4.289, 1.428, 18.343], [5.4, 4.309, 16.795], [8.974, 6.299, 19.436], [1.974, 1.722, 22.872], [3.722, 0.576, 22.447], [1.669, 3.067, 13.75], [8.966, 6.979, 22.884], [3.145, 6.309, 14.02], [6.119, 0.399, 18.627], [8.571, 3.462, 19.186], [3.726, 9.821, 20.866], [7.22, 5.828, 22.453], [8.968, 3.164, 21.351], [4.893, 3.969, 14.925], [5.494, 5.659, 18.485], [5.53, 8.214, 19.186], [9.273, 0.872, 18.288], [7.219, 0.579, 22.452], [8.969, 8.414, 21.349], [7.556, 5.152, 16.975], [1.967, 4.531, 22.825], [8.974, 9.787, 22.817], [2.735, 1.475, 13.965], [7.448, 1.995, 18.44], [1.969, 8.412, 21.349], [3.53, 5.849, 16.769], [2.676, 0.364, 18.899], [2.193, 5.633, 18.936], [5.468, 1.727, 22.879], [5.469, 3.166, 21.351], [5.473, 8.412, 21.35], [1.964, 6.973, 22.878], [7.22, 9.824, 20.868], [0.215, 5.827, 22.454], [9.189, 5.534, 15.97], [1.651, 3.675, 15.558], [1.97, 3.164, 21.349], [3.717, 5.826, 22.456], [1.489, 2.782, 18.842], [8.968, 1.727, 22.878], [7.221, 4.572, 20.87], [0.364, 6.548, 18.895], [3.95, 9.231, 14.518], [10.404, 0.875, 12.42], [7.072, 7.233, 13.617], [4.575, 5.059, 13.577], [6.95, 9.248, 18.725], [1.649, 6.835, 11.969], [2.293, 9.361, 18.196], [2.917, 4.316, 12.779], [0.926, 10.049, 17.604], [5.643, 6.51, 14.365], [3.329, 8.429, 17.327], [8.001, 8.731, 15.429], [9.013, 3.835, 14.998], [2.078, 5.672, 13.102], [9.519, 9.325, 15.282], [7.176, 9.258, 14.209], [5.758, 4.701, 12.228], [10.335, 2.253, 13.349], [4.064, 0.512, 14.744], [8.066, 5.807, 12.908], [8.758, 8.84, 19.186]]}, "run_times": ["melt and quench of 2 cells with the learned potential PET-MAD, 64 runs (164 atoms): 2,217 to 6,527 s each on 4 vCPUs (AMD EPYC, Intel Xeon).", "r²SCAN relaxation, 128 runs (164 atoms): 104 to 839 s each on 16 vCPUs (AMD EPYC, Intel Xeon).", "HSE06 single point, 4 runs (164 atoms): 380 to 562 s each on 16 vCPUs (AMD EPYC)."]}